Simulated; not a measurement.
{"formula": "BiInSn2S5", "space_group": "Cmc2_1", "property": "refractive index and optical absorption", "method": {"name": "r²SCAN with spin–orbit coupling, by independent particles, with the shift that would give HSE06's gap without the coupling, and without excitons, local fields or phonons", "program": "dft", "known_error": "In our tests it missed 15 measured gaps of compounds of Tl, Pb or Bi by 0.4 eV on average, mostly too low, and eight refractive indices were 4% too high."}, "notes": ["Each transition is smeared by 0.1 eV, which limits how well an onset is placed.", "Local fields would lower the index and the absorption most for light polarised perpendicular to its layers. In our tests on four layered semiconductors, that index less the one within the layers was 0.2 to 0.6 too high, so a large birefringence may be half the real one, and a small one many times too small or of the wrong sign.", "The remaining notes are on the crystal's structure and ground state.", "Without spin–orbit coupling, the gap in r²SCAN+rVV10 of a compound of Pb, Bi or Po can be far wider than the real one, as it is in PbTe and Bi₂Te₃.", "With spin–orbit coupling a gap in r²SCAN+rVV10 is usually too narrow, so it needn't be nearer the real one than the gap without."], "values": {"refractive_index_at_long_wavelengths": 3.39, "electronic_permittivity": 11.5, "refractive_index_at_589_nm": 4.22, "refractive_index_at_589_nm_by_polarisation": {"along a": 4.4, "along b": 3.85, "along c": 4.42}, "birefringence_at_long_wavelengths": 0.31, "birefringence_at_589_nm": 0.563, "abbe_number": null, "onset_of_direct_absorption_at_1_per_μm_eV": 1.36, "onset_above_band_gap_eV": 0.06, "onset_of_direct_absorption_at_10_per_μm_eV": 1.92, "direct_absorption_at_589_nm_per_μm": 19, "efficiency_of_an_ideal_solar_cell_0.5_μm_thick_by_direct_absorption_percent": 31.2}, "structure": {"cell": {"a": 3.944, "b": 17.639, "c": 12.888}, "sites": [["Bi", "4a", 0, 0.2023, 0], ["In", "4a", 0, 0.4598, 0.4087], ["Sn", "4a", 0, 0.1331, 0.292], ["Sn", "4a", 0, 0.1327, 0.646], ["S", "4a", 0, 0.0361, 0.0248], ["S", "4a", 0, 0.2875, 0.6574], ["S", "4a", 0, 0.3219, 0.3503], ["S", "4a", 0, 0.3567, 0.0042], ["S", "4a", 0, 0.4682, 0.749]], "relaxed_in": "r²SCAN+rVV10", "starting_structure": "a calculated one from the Alexandria database"}, "ground_state": {"method": "r²SCAN+rVV10", "program": "dft", "energy_above_hull_meV_per_atom": 62, "magnetic_order": "none"}, "notes_on_the_results": {"notes": ["Every transition is moved up by 0.28 eV, which without the coupling would make the least direct gap 1.79 eV, as in HSE06. The coupling narrows r²SCAN's least direct gap by 0.44 eV, to 1.06 eV, which the shift makes 1.34 eV. It narrows r²SCAN's band gap by 0.41 eV, and the same change turns the 1.71 eV in HSE06 into 1.30 eV.", "Some polarisation reaches 1 per μm at 1.34 eV, and at 1.58 eV all of them do, a spread of 0.24 eV. By axis, it is first reached at 1.35 eV along a, 1.58 eV along b and 1.34 eV along c.", "Up to 8 eV, the mean ε₂, smoothed, has a peak of 14 at 3.9 eV.", "Light of 589 nm lies above the direct gap, so the index there is the real part of a complex one, which we haven't tested and which can change fast with the wavelength. The mean index doesn't rise from 656 nm to 486, where it is 4.20 and 3.95, so it has no Abbe number.", "Sunlight (AM1.5G) offers 35.8 mA/cm² above the band gap of 1.30 eV, of which a film 500 nm thick on a mirror, with no reflection at its front, absorbs 33.8. With only the radiative loss of a perfect absorber with that gap, a film's efficiency would be 31.2%.", "Without the coupling, by the same functional and shift, absorption would reach 1 per μm at 1.79 eV, which is 0.08 eV above its band gap of 1.71 eV; the spread between polarisations would be 0.13 eV; at 589 nm the absorption would be 5.7 per μm and the index 4.09; a film's efficiency would be 25.6%."]}, "run_times": {"this_property": ["r²SCAN single point (18 atoms, 24 k-points): 18 s on 4 vCPUs (AMD EPYC).", "r²SCAN single point (18 atoms, 120 k-points): 13 s on 16 vCPUs (AMD EPYC).", "r²SCAN single point with band energies, 3 runs (18 atoms, 24 k-points): from 15 s (bands at 40 k-points) to 21 s (bands at 49 k-points) on 16 vCPUs (AMD EPYC), summing to 52 s.", "r²SCAN single point with band energies (18 atoms, 24 k-points, bands at 17 k-points): 36 s on 4 vCPUs (AMD EPYC).", "HSE06 single point with band energies (18 atoms, 60 k-points, bands at 8 k-points): 60 s on 32 vCPUs (AMD EPYC).", "r²SCAN+SOC single point with band energies (18 atoms, 24 k-points, with a search for the band edges over many further k-points): 44 s on 16 vCPUs (AMD EPYC).", "r²SCAN+SOC single point with independent-particle optics (18 atoms, 60 k-points, 1,620-point k-mesh for the optics, 164 empty bands): 85 min on 32 vCPUs (AMD EPYC).", "r²SCAN single point with independent-particle optics (18 atoms, 60 k-points, 1,620-point k-mesh for the optics, 82 empty bands): 8.7 min on 16 vCPUs (AMD EPYC).", "r²SCAN single point with independent-particle optics (18 atoms, 81 k-points, 82 empty bands): 19 min on 4 vCPUs (AMD EPYC).", "Together these used 50 vCPU-hours."]}}